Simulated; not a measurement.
{"property": "core-level binding energies and their shifts (XPS)", "surface": "AlN(0001), with three F for every four top Al atoms", "species": "Hacac (acetylacetone (enol)), adsorbed whole. 2 of its O are each bonded to 1 Al of the surface. It donates 1 hydrogen bond. Within the slab 7 Al–F bonds opened and 3 Al–F bonds formed.", "structure_from": "r²SCAN+rVV10 in our DFT code relaxed it, after a search with a learned potential. It's the lowest structure found in which the adsorbate stays whole, and its reactions, which may lead lower, weren't searched for. In that functional it lies at -4.04 eV from the clean slab and the free adsorbate.", "series": ["Core levels after adsorption of Hacac on F-ended (0001) faces of semiconductors, changing the compound", "Core levels after adsorption of Hacac on AlN(0001), changing how the surface is ended"], "slab": "The slab was cut from the bulk crystal, with 4 bilayers, and H on three in four of the back's N atoms, which fills its bands. The lowest 2 bilayers and those H are held. The top's arrangement is the lowest in DFT of several that annealing with the learned potential PET-MAD-S proposed. Here its cell has 48 N, 48 Al, 17 H, 9 F, 5 C and 2 O in all, on 1.00 nm², which makes 1.00 of the added species per nm². The slab is undoped, so the field of the crystal's spontaneous polarisation isn't screened by carriers. Its lowest empty level lies at its back, which narrows its gap and can take an adsorbate's electron. In the pattern that was calculated for this cell, two F in three lean into uneven bridges.", "definition": "A binding energy is the energy that takes one electron out of that atom's core shell, with the other electrons relaxed and the nuclei held, as in the main line of an X-ray photoelectron spectrum (XPS). It counts from the clean face's vacuum level, with the substrate's own lines held where they are on the clean face, as spectra are aligned in practice. A measured spectrum counts from the sample's Fermi level, and so lies several eV lower, so it's the distances between the lines here, the substrate's included, that compare with one. A shift is this line less the other, so that a positive one is a higher binding energy. Its initial-state part is the change in the depth of the shell's Kohn–Sham level without a hole, and its final-state part is the rest, which is negative where the hole is better screened. Satellites, multiplets and vibrations are left out.", "method": "Plane-wave PAW DFT in VASP 6.6.1, in r²SCAN, HSE06 and PBEsol, all on that one structure, with a cutoff of 450 eV, real-space projectors, Gaussian smearing of 0.05 eV, the Γ point, and the Coulomb kernel cut off across the vacuum. The PAW files are N_GW, Al_GW, H, F, C and O. Each energy is the difference of two self-consistent total energies, with and without the hole (ΔSCF). The hole is spherical and has no spin, and the rest of the core is frozen. The runs have no spin. The electron leaves the slab. Our own classical correction turns the thin slab, with a hole in every cell, into a thick solid with one hole. It treats the hole as a charge in a layered dielectric (after Komsa and Pasquarello, Phys. Rev. Lett. 110, 095505, 2013), whose permittivity is the slab's own answer to a field in r²SCAN. With a hole the bands' fillings are held, with few or no empty bands, so VASP's warnings of too few bands and of their order are expected. The energy is minimised until a step gains under 3 meV, or for at most 16 steps (twice, if those still gain over 30), in PBEsol from the ground state's orbitals, and then in each other functional from the last one's. That aims at the state which grows out of the ground state, though where the hole pulls an empty level down, electrons can drift into it. Charges are Bader's, from critic2, and count the hole's own. They're only a rough guide to a shift, since a hole makes its atom's basin swell, and the border between two atoms of one element moves easily. So a species' gain of Bader electrons overstates what the hole draws from the slab, most of all where its atom is bonded to the surface. A bond here is a distance within about 0.4 Å of the sum of two covalent radii.", "scale": "The calculation gives only differences, so each functional is made to match one measured line of each element, which no shift depends on: O 1s at 539.9 eV in H2O gas (as given by Ozaki et al., 2016); C 1s at 290.84 eV in CH4 gas (as given by Wang and Chong, 2025); Al 2p3/2 at 72.7 eV from the Fermi level in aluminium (as given by Preobrajenski et al., 2021), with HSE06 made to match r²SCAN on AlCl3 gas instead; F 1s at 694.31 eV in HF gas (as given by Beach, 1985); N 1s at 405.52 eV in NH3 gas (as given by Jana and Herbert, 2023). ", "known_errors": "Our lab check was on OH, water and small molecules on oxides, half of them on TiO₂. r²SCAN missed 14 measured shifts between two lines of one element in one sample by 0.30 eV on average, or 11% of their mean size (HSE06 by 0.31 eV and PBEsol by 0.29 eV), and by 1.1 at most, and had the right sign in 14 of the 14 of 0.2 eV or more. It missed 4 distances between lines of unlike elements by 0.34 eV on average, or 0.16% (HSE06 by 0.26 eV and PBEsol by 0.53 eV), and by 0.5 at most. That met our own marks. It had no case like this one, with such a species on this sort of substrate, so these values' errors may be larger. The scale of Al is set in a metallic crystal, and carries over to other materials less well. On such scales r²SCAN's binding energies of gases were off from measurements by -0.1 to +0.1 eV for Sn, -1.2 to -0.3 eV for Ti, -1.1 to -0.3 eV for Cr, +0.3 to +0.4 eV for Fe and +0.2 to +0.9 eV for Co (at most 0.3%), and no other element was tested. A distance between such a line and another element's has that error too, and shifts between like compounds should be surer. On the molecules by which we chose the PAW files, r²SCAN's shifts differed on average from those of all-electron PySCF, whose whole core relaxes, by 0.03 eV for O (2%; 8 molecules; 0.05 eV in the final-state part alone), 0.05 eV for C (1%; 10 molecules; 0.03 eV in the final-state part alone), 0.15 eV for Al (6%; 6 molecules; 0.09 eV in the final-state part alone), 0.03 eV for F (3%; 8 molecules; 0.01 eV in the final-state part alone) and 0.04 eV for N (1%; 8 molecules; 0.02 eV in the final-state part alone). In tests on a few insulators and semiconductors, a line moved by 0.03 eV on average and 0.16 at most with the holes twice as far apart, at the same coverage (21 holes, in PBEsol); by 0.03 eV on average and 0.10 at most with a thicker slab (9 holes, in PBEsol); by 0.01 eV on average and 0.08 at most with a finer k-mesh (15 holes, in PBEsol); by 0.03 eV on average and 0.13 at most with a cutoff of 600 eV and exact projectors (9 holes, in r²SCAN). Between our thin slabs of one compound, the distance of the substrate's own lines from each other varies by up to about 0.4 eV (0.7 in SrTiO₃). No shift of a surface species from a free molecule was checked against measurements, and such a one also has the error of the face's vacuum level. The lines are for this coverage, and include the field of the species in the other cells. In three PBEsol tests outside metals, a quarter of the coverage moved a line by 0.14 to 0.37 eV, or 14 to 27% of the species' change to the vacuum level. A line also depends on its structure: bonds 0.02 Å shorter moved one molecule's Hf 4f by 0.22 eV.", "substrate": {"about": "Its own lines are of a hole on one atom near the clean slab's middle, which is only 5 Å under its outermost atoms, moved by their initial-state shifts to the mean of that element's atoms there.", "doubt": "This polar slab has a field of its own, which tilted the inner levels by about 0.38 eV a bilayer in a PBEsol test of one ending. That lowers the top's lines against the substrate's own by roughly 0.55 eV, which isn't taken out, and can be most of a shift.", "binding_energy_eV": {"Al 2p3/2": {"r²SCAN": 80.04, "HSE06": 80.06, "PBEsol": 79.88}, "N 1s": {"r²SCAN": 403.33, "HSE06": 403.48, "PBEsol": 403.47}}, "standard_deviation_of_those_atoms'_levels_in_r²SCAN_eV": {"Al": 0.25, "N": 0.09}, "electronic_permittivity_in_the_slab's_middle_in_r²SCAN": 4.3, "change_of_the_vacuum_level_from_the_clean_face's_in_r²SCAN_eV": -0.65}, "lines": [{"line": "O 1s", "atom": "O1", "which_is": "O in Hacac, bonded to C, and to Al of the surface", "atoms_like_it_with_itself": 1, "bond_lengths_ang": {"C": [1.27], "surface Al": [1.77]}, "height_over_the_clean_face's_outermost_heavy_atom_ang": -0.1, "binding_energy_eV": {"r²SCAN": 538.61, "HSE06": 538.61, "PBEsol": 538.62}, "shifts": [{"from": "free Hacac's O bonded to C", "eV": {"r²SCAN": 1.4, "HSE06": 1.42, "PBEsol": 1.29}, "initial-state_part_in_r²SCAN_eV": 2.51, "final-state_part_in_r²SCAN_eV": -1.11}], "in_r²SCAN": {"bader_charge_without_and_with_the_hole_e": [-1.37, -0.8], "species'_gain_of_bader_electrons_with_the_hole": 0.13, "correction_for_the_hole's_images_already_included_eV": 3.47}}, {"line": "C 1s", "atom": "C2", "which_is": "C in Hacac, bonded to O and 2 C", "atoms_like_it_with_itself": 2, "bond_lengths_ang": {"O": [1.27], "C": [1.42, 1.47]}, "height_over_the_clean_face's_outermost_heavy_atom_ang": 1.1, "doubt": "Its energy was slow to settle, probably as electrons drifted into a level that the hole pulls down. So every functional's value may include some or all of that transfer, and a measured line may be split, or lie higher. ", "binding_energy_eV": {"r²SCAN": 293.71, "HSE06": 294.01, "PBEsol": 293.59}, "shifts": [{"from": "free Hacac's C bonded to O and 2 C (the mean of 2 such atoms, at 292.87 eV in r²SCAN)", "eV": {"r²SCAN": 0.84, "HSE06": 0.97, "PBEsol": 0.73}, "initial-state_part_in_r²SCAN_eV": 2.12, "final-state_part_in_r²SCAN_eV": -1.28}], "in_r²SCAN": {"bader_charge_without_and_with_the_hole_e": [0.8, -0.26], "species'_gain_of_bader_electrons_with_the_hole": 0.2, "correction_for_the_hole's_images_already_included_eV": 3.57}}, {"line": "O 1s", "atom": "O3", "which_is": "O in Hacac, bonded to H and C, and to Al of the surface", "atoms_like_it_with_itself": 1, "bond_lengths_ang": {"H": [1.03], "C": [1.37], "surface Al": [1.93]}, "hydrogen_bonds": ["donated to F, 1.46 Å from the H"], "height_over_the_clean_face's_outermost_heavy_atom_ang": 0.1, "binding_energy_eV": {"r²SCAN": 540.53, "HSE06": 540.54, "PBEsol": 540.46}, "shifts": [{"from": "free Hacac's O bonded to H and C", "eV": {"r²SCAN": 1.84, "HSE06": 1.87, "PBEsol": 1.74}, "initial-state_part_in_r²SCAN_eV": 3.12, "final-state_part_in_r²SCAN_eV": -1.28}], "in_r²SCAN": {"bader_charge_without_and_with_the_hole_e": [-1.35, -0.83], "species'_gain_of_bader_electrons_with_the_hole": 0.15, "correction_for_the_hole's_images_already_included_eV": 3.45}}, {"line": "C 1s", "atom": "C4", "which_is": "C in Hacac, bonded to 3 H and C", "atoms_like_it_with_itself": 1, "bond_lengths_ang": {"H": [1.09, 1.1, 1.1], "C": [1.47]}, "height_over_the_clean_face's_outermost_heavy_atom_ang": 1.8, "binding_energy_eV": {"r²SCAN": 290.6, "HSE06": 290.66, "PBEsol": 290.58}, "shifts": [{"from": "free Hacac's C bonded to 3 H and C (the one at 290.88 eV in r²SCAN, 1.50 Å from its heavy neighbour)", "eV": {"r²SCAN": -0.28, "HSE06": -0.28, "PBEsol": -0.3}, "initial-state_part_in_r²SCAN_eV": 0.74, "final-state_part_in_r²SCAN_eV": -1.02}], "in_r²SCAN": {"bader_charge_without_and_with_the_hole_e": [-0.07, -1.16], "species'_gain_of_bader_electrons_with_the_hole": 0.1, "correction_for_the_hole's_images_already_included_eV": 3.68}}, {"line": "C 1s", "atom": "C5", "which_is": "C in Hacac, bonded to 3 H and C", "atoms_like_it_with_itself": 1, "bond_lengths_ang": {"H": [1.08, 1.09, 1.09], "C": [1.48]}, "height_over_the_clean_face's_outermost_heavy_atom_ang": 2.3, "binding_energy_eV": {"r²SCAN": 291.27, "HSE06": 291.3, "PBEsol": 291.25}, "shifts": [{"from": "free Hacac's C bonded to 3 H and C (the one at 291.21 eV in r²SCAN, 1.49 Å from its heavy neighbour)", "eV": {"r²SCAN": 0.06, "HSE06": 0.06, "PBEsol": 0.05}, "initial-state_part_in_r²SCAN_eV": 1.02, "final-state_part_in_r²SCAN_eV": -0.96}], "in_r²SCAN": {"bader_charge_without_and_with_the_hole_e": [0.04, -1.14], "species'_gain_of_bader_electrons_with_the_hole": 0.1, "correction_for_the_hole's_images_already_included_eV": 3.78}}, {"line": "C 1s", "atom": "C6", "which_is": "C in Hacac, bonded to H and 2 C", "atoms_like_it_with_itself": 1, "bond_lengths_ang": {"H": [1.08], "C": [1.36, 1.42]}, "height_over_the_clean_face's_outermost_heavy_atom_ang": 1.8, "binding_energy_eV": {"r²SCAN": 290.87, "HSE06": 290.93, "PBEsol": 290.92}, "shifts": [{"from": "free Hacac's C bonded to H and 2 C", "eV": {"r²SCAN": 0.73, "HSE06": 0.77, "PBEsol": 0.68}, "initial-state_part_in_r²SCAN_eV": 1.77, "final-state_part_in_r²SCAN_eV": -1.04}], "in_r²SCAN": {"bader_charge_without_and_with_the_hole_e": [0.26, -1.22], "species'_gain_of_bader_electrons_with_the_hole": 0.13, "correction_for_the_hole's_images_already_included_eV": 3.66}}, {"line": "Al 2p3/2", "atom": "Al7", "which_is": "surface Al bonded to 3 N, and to O of the species", "atoms_like_it_with_itself": 1, "bond_lengths_ang": {"N": [1.88, 1.88, 1.89], "species O": [1.77]}, "height_over_the_clean_face's_outermost_heavy_atom_ang": -1.8, "binding_energy_eV": {"r²SCAN": 80.04, "HSE06": 80.07, "PBEsol": 79.87}, "shifts": [{"from": "the substrate's own line", "eV": {"r²SCAN": 0.0, "HSE06": 0.01, "PBEsol": -0.01}, "initial-state_part_in_r²SCAN_eV": -0.21, "final-state_part_in_r²SCAN_eV": 0.21}], "in_r²SCAN": {"bader_charge_without_and_with_the_hole_e": [2.43, 2.77], "correction_for_the_hole's_images_already_included_eV": 3.15}}, {"line": "Al 2p3/2", "atom": "Al8", "which_is": "surface Al bonded to 3 N, and to O of the species", "atoms_like_it_with_itself": 1, "bond_lengths_ang": {"N": [1.86, 1.87, 1.88], "species O": [1.93]}, "height_over_the_clean_face's_outermost_heavy_atom_ang": -1.8, "binding_energy_eV": {"r²SCAN": 80.5, "HSE06": 80.54, "PBEsol": 80.31}, "shifts": [{"from": "the substrate's own line", "eV": {"r²SCAN": 0.46, "HSE06": 0.48, "PBEsol": 0.43}, "initial-state_part_in_r²SCAN_eV": 0.26, "final-state_part_in_r²SCAN_eV": 0.2}], "in_r²SCAN": {"bader_charge_without_and_with_the_hole_e": [2.42, 2.73], "correction_for_the_hole's_images_already_included_eV": 3.14}}, {"line": "F 1s", "atom": "F9", "which_is": "surface F bonded to Al", "atoms_like_it_with_itself": 6, "bond_lengths_ang": {"Al": [1.66]}, "height_over_the_clean_face's_outermost_heavy_atom_ang": -0.1, "binding_energy_eV": {"r²SCAN": 690.32, "HSE06": 690.26, "PBEsol": 690.29}, "in_r²SCAN": {"bader_charge_without_and_with_the_hole_e": [-0.86, -0.01], "range_of_the_like_atoms'_initial-state_shifts_from_this_one_eV": [-0.2, 0.14], "correction_for_the_hole's_images_already_included_eV": 3.3}}, {"line": "F 1s", "atom": "F10", "which_is": "surface F bonded to Al", "atoms_like_it_with_itself": 1, "bond_lengths_ang": {"Al": [1.71]}, "hydrogen_bonds": ["accepted from O, 1.46 Å from the H"], "height_over_the_clean_face's_outermost_heavy_atom_ang": -0.1, "binding_energy_eV": {"r²SCAN": 691.51, "HSE06": 691.43, "PBEsol": 691.48}, "in_r²SCAN": {"bader_charge_without_and_with_the_hole_e": [-0.84, -0.03], "correction_for_the_hole's_images_already_included_eV": 3.32}}, {"line": "Al 2p3/2", "atom": "Al11", "which_is": "surface Al bonded to F and 3 N", "atoms_like_it_with_itself": 3, "bond_lengths_ang": {"F": [1.66], "N": [1.9, 1.9, 1.91]}, "height_over_the_clean_face's_outermost_heavy_atom_ang": -1.7, "binding_energy_eV": {"r²SCAN": 79.65, "HSE06": 79.67, "PBEsol": 79.48}, "shifts": [{"from": "the substrate's own line", "eV": {"r²SCAN": -0.39, "HSE06": -0.38, "PBEsol": -0.4}, "initial-state_part_in_r²SCAN_eV": -0.79, "final-state_part_in_r²SCAN_eV": 0.4}], "in_r²SCAN": {"bader_charge_without_and_with_the_hole_e": [2.43, 2.79], "range_of_the_like_atoms'_initial-state_shifts_from_this_one_eV": [-0.01, 0.08], "correction_for_the_hole's_images_already_included_eV": 3.12}}, {"line": "Al 2p3/2", "atom": "Al12", "which_is": "surface Al bonded to 3 N", "atoms_like_it_with_itself": 1, "bond_lengths_ang": {"N": [1.82, 1.82, 1.83]}, "height_over_the_clean_face's_outermost_heavy_atom_ang": -2.0, "binding_energy_eV": {"r²SCAN": 80.73, "HSE06": 80.81, "PBEsol": 80.55}, "shifts": [{"from": "the substrate's own line", "eV": {"r²SCAN": 0.69, "HSE06": 0.75, "PBEsol": 0.67}, "initial-state_part_in_r²SCAN_eV": 0.49, "final-state_part_in_r²SCAN_eV": 0.2}], "in_r²SCAN": {"bader_charge_without_and_with_the_hole_e": [2.37, 2.59], "correction_for_the_hole's_images_already_included_eV": 3.05}}], "agreement_of_the_functionals": {"shifts_whose_sign_they_agree_on": 8, "shifts_whose_sign_they_disagree_on": 0, "other_shifts_within_0.1_eV_of_zero_in_one_or_more": 2, "their_mean_span": "0.08 eV, or 12% of the shifts' mean size"}, "clean_face's_top_atoms'_binding_energies_in_r²SCAN_eV": ["F bonded to Al, 0.0 Å deep: 690.78", "Al bonded to 3 N and 2 F, 1.7 Å deep: 81.33", "F bonded to 2 Al, 0.5 Å deep: 692.13", "Al bonded to F and 3 N, 1.7 Å deep: 80.08", "Al bonded to F and 3 N, 1.8 Å deep: 80.69"], "structure": {"about": "In Å, with z along the outward normal. The atoms with lines are numbered, and the rest of the species and the slab's nearest atoms follow.", "cell_ang": [[10.752, 0.0, 0.0], [-5.376, 9.311, 0.0], [0.0, 0.0, 25.0]], "atoms": ["O1 0.00 0.00 0.00", "C2 -0.01 0.03 1.26", "O3 -0.14 -2.85 0.25", "C4 -0.15 1.32 1.95", "C5 0.27 -3.62 2.44", "C6 0.12 -1.18 1.99", "Al7 -0.11 0.57 -1.67", "Al8 -0.13 -2.47 -1.65", "F9 -0.13 3.79 0.08", "F10 -5.52 3.98 0.05", "Al11 -2.81 2.14 -1.58", "Al12 -0.14 6.81 -1.91", "C 0.10 -2.47 1.54", "H -0.18 1.22 3.03", "H -1.06 1.81 1.58", "H 0.68 1.97 1.64", "H 0.25 -1.09 3.05", "H 1.13 -4.21 2.10", "H 0.43 -3.30 3.47", "H -0.61 -4.28 2.39", "H -0.21 -3.88 0.26", "Al -0.11 3.70 -1.57", "F -2.75 2.11 0.08", "Al -5.50 3.71 -1.63", "N 1.66 6.81 -2.22", "N -1.03 8.37 -2.23", "N -1.04 5.25 -2.21", "N -1.04 -0.96 -2.25", "N 1.65 -2.50 -2.21", "N -1.02 -4.03 -2.22", "N 1.68 0.59 -2.23", "N -1.00 2.14 -2.20", "N -3.71 0.60 -2.22", "N -3.70 3.70 -2.21", "F 2.43 2.10 0.08", "F 2.51 -4.02 0.09", "F -2.75 -4.01 0.07", "N -0.13 6.80 -4.69", "F 2.62 -1.06 0.07", "Al -1.04 5.23 -4.11", "Al -1.04 8.38 -4.12", "Al 1.69 6.81 -4.12", "F -2.70 -1.03 0.07", "N 1.67 3.71 -2.22", "Al 1.67 0.60 -4.10"]}, "run_times": ["the ground state of a slab in VASP, in PBEsol and then r²SCAN and then HSE06, with its answer to a field (129 atoms): 881 s on 16 vCPUs (Intel Xeon).", "a core hole of a slab in VASP, in PBEsol and then r²SCAN and then HSE06, 12 runs (129 atoms): 381 to 561 s each on 16 vCPUs (AMD EPYC, Intel Xeon)."]}